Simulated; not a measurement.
{"formula": "TmRuGe", "space_group": "Pnma", "property": "orbital make-up of the electronic states", "method": {"name": "r²SCAN, with Löwdin's projections of the states", "program": "our DFT code", "known_error": "In our tests on 61 crystals, our DFT code and VASP agreed within 0.05 eV on a centre and 1 point on a share nine times in ten, but another choice of orbitals often changes a share by 10 to 60% of itself, and typically moves a centre by 0.1 eV, or by 0.3 for an early metal's d and 0.7 for a metal's p."}, "notes": ["Our DFT code projects the states on free atoms' orbitals, made orthogonal by Löwdin's method, and our own script averages over energy, so counts and shares are approximate.", "A shell's centre is the mean energy of the middle 80% of its filled states, over all its element's atoms, and its marks are the means around their 10% and 90% points. Its count includes its share of the bonds, so a formally empty shell has one too.", "Energies are from the Fermi level, and states are counted down to −12 eV, or −17 for Tm 5d, Ge 4s and Ge 4p. A shell may have gaps between its marks, so its centre is a mean and needn't be a level. Weight in a distant band can pull a mark far out, and the centre too.", "Densities of states are of both spins, and are converged to about 5%, except beside narrow peaks and in dips. Those at the Fermi level are averaged over about 0.1 eV, so beside a steep edge they take in its tail.", "The rest of the states lies in shells that aren't named, such as most elements' outer s, or in no orbital, as between the atoms. Most metals' empty p shells aren't projected on, so their neighbours' counts and shares take in part of that weight.", "The d shell of Tm is wide enough to take in part of the neighbours' states, so its weight in the filled states and at the Fermi level can be too high.", "The remaining notes are on the crystal's structure and ground state.", "Tm is calculated as trivalent, with its 4f electrons held in the core, so their moment and levels are left out. Its PAW file is pslibrary's, regenerated with an added f projector that was set by agreement with VASP."], "caution": "The crystal's structure or ground state is in some doubt; see the notes after the results.", "structure": {"cell": {"a": 6.928, "b": 4.362, "c": 7.151}, "sites": [["Tm", "4c", 0.013, 0.25, 0.1928], ["Ru", "4c", 0.3448, 0.25, 0.9376], ["Ge", "4c", 0.2044, 0.25, 0.6069]], "relaxed_in": "r²SCAN", "starting_structure": "a calculated one from the Materials Project"}, "values": {"filled_shells": {"Tm 5d": {"electrons_per_atom": 2.1, "centre_eV": -2.43, "lower_mark_eV": -7.3, "upper_mark_eV": -0.3}, "Ru 4d": {"electrons_per_atom": 7.5, "centre_eV": -2.07, "lower_mark_eV": -4.1, "upper_mark_eV": -0.6}, "Ge 4s": {"electrons_per_atom": 1.3, "centre_eV": -9.17, "lower_mark_eV": -9.9, "upper_mark_eV": -6.3}, "Ge 4p": {"electrons_per_atom": 2.8, "centre_eV": -3.25, "lower_mark_eV": -4.8, "upper_mark_eV": -0.7}}, "states_at_the_fermi_level_per_eV_per_atom": 0.74, "mean_states_per_eV_per_atom_in_ranges_from_the_fermi_level": {"−1.5 to 0 eV": 0.96, "−0.3 to 0 eV": 0.9, "0 to 0.3 eV": 0.45, "0 to 1.5 eV": 0.41}, "shares_at_the_fermi_level_percent": {"Ru 4d": 40, "Tm 5d": 31, "Ge 4p": 22, "Ge 4s": 1, "the rest": 6}, "states_at_the_fermi_level_per_eV_per_atom_of_its_element": {"Tm 5d": 0.69, "Ru 4d": 0.9, "Ge 4s": 0.025, "Ge 4p": 0.48}}, "ground_state": {"method": "r²SCAN", "program": "our DFT code", "energy_above_hull_meV_per_atom": 0, "magnetic_order_without_4f_moments": "none"}, "notes_on_the_results": {"notes": ["Within 1.5 eV of the Fermi level the density of states, per eV and atom and averaged over about 0.1 eV, is highest (1.35) at −1.35 eV. It stays above half of that from −2.38 to +0.03 eV, which reaches beyond those 1.5 eV. Within 1.5 eV of the Fermi level it is lowest (0.32) at +0.65 eV.", "The remaining notes are on the crystal's structure and ground state.", "Learned potentials relaxed some other structures of this formula and put them higher, and DFT didn't calculate them, so one may still be lower."]}, "run_times": {"this_property": ["Our DFT code, r²SCAN single point with density of states (12 atoms, 200 k-points, 1,350-point k-mesh for the density of states): 32 s on 16 vCPUs (AMD EPYC)."]}}